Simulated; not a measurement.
{"formula": "C20H14Cl2", "space_group": "P2_1/c", "property": "orbital make-up of the electronic states", "method": {"name": "r²SCAN+rVV10, with Löwdin's projections of the states", "program": "our DFT code", "known_error": "In our tests on 61 crystals, our DFT code and VASP agreed within 0.05 eV on a centre and 1 point on a share nine times in ten, but another choice of orbitals often changes a share by 10 to 60% of itself, and typically moves a centre by 0.1 eV, or by 0.3 for an early metal's d and 0.7 for a metal's p."}, "notes": ["Our DFT code projects the states on free atoms' orbitals, made orthogonal by Löwdin's method, and our own script averages over energy, so counts and shares are approximate.", "A shell's centre is the mean energy of the middle 80% of its filled states, over all its element's atoms, and its marks are the means around their 10% and 90% points. Its count includes its share of the bonds, so a formally empty shell has one too.", "Energies are from the valence-band top, and states are counted down to −12 eV, or −17 for C 2p and Cl 3p. A shell may have gaps between its marks, so its centre is a mean and needn't be a level. Weight in a distant band can pull a mark far out, and the centre too.", "The shares of the highest filled and the lowest empty state are means over any states that are degenerate with them. Those within 0.3 eV can differ, since a flatter band nearby can outweigh that state.", "The rest of the states lies in shells that aren't named, such as most elements' outer s, or in no orbital, as between the atoms.", "The remaining notes are on the crystal's structure and ground state.", "In a crystal of molecules, the gap in r²SCAN+rVV10 was typically 35 to 45% narrower than by G₀W₀ in our tests."], "values": {"filled_shells": {"C 2p": {"electrons_per_atom": 3.1, "centre_eV": null, "lower_mark_eV": null, "upper_mark_eV": -1.7}, "H 1s": {"electrons_per_atom": 0.7, "centre_eV": -5.84, "lower_mark_eV": -9.7, "upper_mark_eV": -3.5}, "Cl 3p": {"electrons_per_atom": 5.1, "centre_eV": -3.89, "lower_mark_eV": -7.3, "upper_mark_eV": -2.2}}, "shares_within_0.3_eV_of_the_valence_band_top_percent": {"C 2p": 92, "H 1s": 4, "Cl 3p": 3, "the rest": 1}, "shares_within_0.3_eV_of_the_conduction_band_bottom_percent": {"C 2p": 93, "H 1s": 3, "Cl 3p": 1, "the rest": 4}, "shares_of_the_highest_filled_state_percent": {"C 2p": 93, "H 1s": 4, "Cl 3p": 2, "the rest": 1}, "shares_of_the_lowest_empty_state_percent": {"C 2p": 92, "H 1s": 3, "Cl 3p": 1, "the rest": 4}}, "structure": {"cell": {"a": 8.94, "b": 12.547, "c": 6.49, "beta": 98.47}, "sites": [["C", "4e", 0.0117, 0.1616, 0.4806], ["C", "4e", 0.0329, 0.1086, 0.6744], ["C", "4e", 0.0731, 0.5035, 0.5576], ["C", "4e", 0.094, 0.5612, 0.7519], ["C", "4e", 0.1282, 0.6686, 0.1391], ["C", "4e", 0.1793, 0.1019, 0.7968], ["C", "4e", 0.1955, 0.0475, 0.981], ["C", "4e", 0.2374, 0.5712, 0.8743], ["C", "4e", 0.2516, 0.623, 0.0628], ["C", "4e", 0.3126, 0.1542, 0.724], ["H", "4e", 0.1078, 0.197, 0.4228], ["H", "4e", 0.1432, 0.7074, 0.2896], ["H", "4e", 0.293, 0.2395, 0.6954], ["H", "4e", 0.3079, 0.0424, 0.0694], ["H", "4e", 0.3377, 0.5381, 0.8239], ["H", "4e", 0.3365, 0.1199, 0.5772], ["H", "4e", 0.4138, 0.1457, 0.839], ["Cl", "4e", 0.4284, 0.632, 0.2153]], "relaxed_in": "r²SCAN+rVV10", "starting_structure": "a measured one from the Crystallography Open Database"}, "ground_state": {"method": "r²SCAN+rVV10", "program": "our DFT code", "energy_above_hull_meV_per_atom": 128, "magnetic_order": "none"}, "notes_on_the_results": {"notes": ["Part of C 2p lies far down, among the s bands, which pull its lower mark down to −12.2 eV, and can pull its centre too, which comes out at −5.79 eV, so neither is given as a value."]}, "run_times": {"this_property": ["Our DFT code, r²SCAN+rVV10 single point with density of states (72 atoms, 36 k-points, 315-point k-mesh for the density of states): 86 s on 16 vCPUs (AMD EPYC)."]}}